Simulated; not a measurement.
{"formula": "RbAg2SbS4", "space_group": "P3_221", "property": "relaxed structure and ground state", "method": {"name": "r²SCAN+D3", "program": "dft", "in_general": "The crystal is relaxed with density functional theory in a plane-wave PAW code, using r²SCAN+D3, with spin. That is r²SCAN, a meta-GGA functional, with the D3(BJ) correction for dispersion forces. DFT starts from a learned potential's guess (PET-MAD or PET-OMat) where that lies near the starting structure, and from the starting structure too where the guess goes far. A few collinear magnetic orders are tried wherever a moment survives, and the relaxation keeps the starting symmetry unless such an order lowers it. All this is at 0 K, for perfectly ordered crystals, without zero-point energy, spin–orbit coupling or a Hubbard U. D3 adds an attraction between pairs of atoms, whose strength goes by their elements and their numbers of neighbours. It is used with Becke–Johnson damping and without its three-body term. D4 has one, but its pair terms differ too, since they depend on charges and have other fitted numbers. In the binding between layers, chains or molecules, that difference outweighed the triples in about half of 38 crystals that we compared. For some elements the pairs' strength can change abruptly with the number of neighbours, which put steps of up to 75 meV per atom in the energies of their measured crystals as we scaled the cells. Such steps turned up with Cr, Mn, Fe, Co, Ni, Ge, Mo, Tc, Ru, Pd, In, Sn, W, Re, Tl and Pb, though seldom with some of them."}, "values": {"volume_Å3_per_atom": 26.25, "density_g_per_cm3": 4.36, "formation_energy_eV_per_atom": -0.489, "band_gap_eV": 1.06, "least_direct_gap_eV": 1.19, "magnetic_order": "none"}, "structure": {"cell": {"a": 6.617, "c": 16.616}, "sites": [["Rb", "3a", 0.4452, 0, "2/3"], ["Ag", "6c", 0.0943, 0.3917, 0.5723], ["Sb", "3b", 0.2794, 0, "1/6"], ["S", "6c", 0.0194, 0.4971, 0.9478], ["S", "6c", 0.0945, 0.7606, 0.5069]], "relaxed_in": "r²SCAN+D3", "starting_structure": "a measured one from the Crystallography Open Database", "before_relaxation": {"space_group": "P3_221", "cell": {"a": 6.63, "c": 16.7}, "sites": [["Rb", "3a", 0.443, 0, "2/3"], ["Ag", "6c", 0.0979, 0.3807, 0.5705], ["Sb", "3b", 0.2782, 0, "1/6"], ["S", "6c", 0.0198, 0.4934, 0.9467], ["S", "6c", 0.0924, 0.7598, 0.5079]]}}, "measured": ["Measured at an unlisted temperature: a = 6.630 Å and c = 16.700 Å (Schimek et al., Journal of Solid State Chemistry, 1996; COD 1509707). The relaxed volume is 0.9% smaller. In the measured cell, the relaxed fractional coordinates put every atom within 0.10 Å of its measured place."], "notes_on_the_results": {"notes": ["Relaxed RbAg₂SbS₄: space group P3_221, 24 atoms in the primitive cell, 26.25 Å³ per atom, 4.36 g/cm³", "Neighbours: Rb has 8 S at 3.36 to 3.48 Å. Ag has 4 S at 2.48 to 2.69 Å [AgS₄, with angles of 92 to 144°]. Sb has 4 S (2 at 2.35 and 2 at 2.36 Å) [SbS₄ tetrahedron]. S1 has 1 Sb at 2.35 Å, 2 Ag at 2.49 and 2.69 Å and 2 Rb at 3.39 and 3.48 Å. S2 has 1 Sb at 2.36 Å, 2 Ag at 2.48 and 2.67 Å and 2 Rb at 3.36 and 3.43 Å. The shortest Ag–Sb distance is 3.79 Å and Rb–Ag 3.83 Å.", "DFT ends in this structure both from the starting structure and from a learned potential's guess.", "Formation energy: −0.489 eV per atom, from bcc Rb (space group Im-3m), fcc Ag (space group Fm-3m), rhombohedral Sb (space group R-3m) and orthorhombic S₈ (space group Fddd).", "Magnetism: no moments survive from a start with parallel spins.", "Band gap (r²SCAN+D3): 1.06 eV, indirect, from A to Γ. At their nearest, the two edges' k-points lie 0.19 Å⁻¹ apart. The least direct gap is 1.19 eV, at a point near k = (0, 0, 0.09). Here k is in the reciprocal axes of the conventional cell."]}, "run_times": {"this_calculation": ["r²SCAN+D3 single point, 2 runs (24 atoms, 36 k-points, spin-polarised): 17 to 27 s each on 16 vCPUs (Intel Xeon).", "r²SCAN+D3 single point (24 atoms, 72 k-points): 46 s on 4 vCPUs (AMD EPYC).", "r²SCAN+D3 relaxation (24 atoms, 36 k-points, 6 steps): 11 s on 16 vCPUs (AMD EPYC).", "r²SCAN+D3 relaxation (24 atoms, 9 k-points, 5 steps): 25 s on 4 vCPUs (AMD EPYC).", "r²SCAN+D3 single point with band energies, 2 runs (24 atoms, 36 k-points): 26 s (bands at 33 k-points) and 34 s (bands at 18 k-points) on 16 vCPUs.", "r²SCAN+D3 single point with band energies, 3 runs (24 atoms, 36 k-points): from 28 s to 35 s (both of those: bands at 6 k-points) on 4 vCPUs (AMD EPYC), summing to 94 s.", "s-dftd3, D3 dispersion energies at several volumes (24 atoms): 2 s on 4 vCPUs (AMD EPYC).", "Together these used 42 vCPU-minutes."]}}